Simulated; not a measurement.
{"formula": "MnRh2Se4", "space_group": "Fd-3m", "property": "relaxed structure and formation energy", "method": {"name": "r²SCAN", "program": "dft", "known_error": "On compounds other than oxides and halides in our tests, it missed measured formation enthalpies by 0.06 eV per atom and volumes by 1.6% on average. Its competing phases and elements may have used one too. Put on one zero, their energies agreed within 0.13 meV per atom in nine of ten, but about one magnetic run in fifty ended in another state."}, "notes": ["A learned potential took the relaxation's first steps, and DFT finished it. No distortion of lower symmetry was looked for, except any that an order of spins or orbitals brings, so the crystal may be unstable against one.", "The hull is built from a list of measured and predicted phases of these elements, in the same method. Most of those were relaxed by a learned potential and then loosely by DFT, which in a few left the potential's cell as it was.", "In our tests the cohesive energies of 22 transition metals missed by 0.4 eV per atom on average, and a compound carries its elements' errors in proportion.", "r²SCAN can choose the wrong magnetic order, or give one to a crystal that really has none."], "caution": "Some of these results are doubtful; see the notes after them.", "values": {"formation_energy_eV_per_atom": -0.637, "energy_above_hull_meV_per_atom": 0, "cohesive_energy_eV_per_atom": 4.1, "band_gap_eV": 0.69, "gap_is_direct": false, "least_direct_gap_eV": 0.73, "density_g_per_cm3": 6.59, "volume_Å3_per_atom": 20.77, "magnetic_order": "antiferromagnetic", "kind_of_order_is_decided_in_this_method": true, "net_moment_μB_per_formula_unit": 0.0, "dimensions_of_bonding": 3, "is_polar": false, "nearest_neighbours_Å": {"Rh–Se": 2.5, "Mn–Se": 2.52}, "neighbours": {"Mn": "4 Se at 2.52 Å [MnSe₄ tetrahedron]", "Rh": "6 Se at 2.50 Å [RhSe₆ octahedron, angles 83 to 97°]", "Se": "3 Rh at 2.50 Å and 1 Mn at 2.52 Å"}, "shortest_distances_of_other_pairs_Å": {"Rh–Rh": 3.72}, "lowest_mixture_of_other_formulas": [{"formula": "Rh2Se3", "space_group": "Pbcn", "share_of_atoms": 0.714, "formation_energy_eV_per_atom": -0.512, "structure_is_from": "the Materials Project"}, {"formula": "MnSe", "space_group": "F-43m", "share_of_atoms": 0.286, "formation_energy_eV_per_atom": -0.94, "structure_is_from": "the Materials Project"}], "energy_above_that_mixture_meV_per_atom": -3}, "structure": {"origin_choice": 2, "cell": {"a": 10.517}, "sites": [["Mn", "8a", 0.125, 0.125, 0.125], ["Rh", "16d", 0.5, 0.5, 0.5], ["Se", "32e", 0.2632, 0.2632, 0.2632]], "relaxed_in": "r²SCAN", "before_relaxation": {"source": "a calculated one from the Alexandria database", "space_group": "Fd-3m", "origin_choice": 2, "cell": {"a": 10.586}, "sites": [["Mn", "8a", 0.125, 0.125, 0.125], ["Rh", "16d", 0.5, 0.5, 0.5], ["Se", "32e", 0.2634, 0.2634, 0.2634]]}}, "notes_on_the_results": {"notes": ["Through its 4 Se, Mn shares corners with 12 Rh. Through its 6 Se, Rh shares edges with 6 Rh, and corners with 6 Mn.", "The formation energy is relative to antiferromagnetic δ-Mn (lower in r²SCAN than its usual form), fcc Rh and trigonal Se.", "The MnSe in the mixture lies 40 meV per atom below its usual form, which is in space group Fm-3m (COD 1541251).", "Another structure of this formula, one built by analogy with a form of CrRh₂Se₄, in space group C2/m, lies 24 meV per atom above the crystal.", "The band gap is indirect, from W to X. At their nearest, the two edges' k-points lie 0.30 Å⁻¹ apart. The least direct gap lies at X.", "Without a U, the gap in r²SCAN of a compound with moments on an open d shell can be several times too narrow."]}, "run_times": {"relaxation_and_ground_state": ["The learned potential PET-OMat, first guess at the structure, which DFT may not use (14 atoms): 11 s on 4 vCPUs (AMD EPYC).", "r²SCAN single point, 6 runs (14 atoms, spin-polarised): from 9 s (3×3×3 k-mesh) to 32 s (5×5×5 k-mesh) on 4 vCPUs (AMD EPYC), summing to 97 s.", "r²SCAN single point, 3 runs (28 atoms, 32 k-points, spin-polarised, light settings): 16 to 21 s each on 16 vCPUs (AMD EPYC), summing to 56 s.", "r²SCAN relaxation, 2 runs (14 atoms, 4×4×4 k-mesh, spin-polarised, 5 steps): 11 to 16 s each on 16 vCPUs (AMD EPYC).", "r²SCAN single point with band energies, 2 runs (14 atoms, 5×5×5 k-mesh, spin-polarised): 19 s (bands at 23 k-points) and 26 s (bands at 34 k-points) on 16 vCPUs (AMD EPYC).", "r²SCAN single point with band energies (14 atoms, 5×5×5 k-mesh, bands at 6 k-points, spin-polarised): 26 s on 4 vCPUs (AMD EPYC).", "Together these used 43 vCPU-minutes."]}}